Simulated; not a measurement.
{"formula": "Rb2AgLuF6", "space_group": "I4/m", "property": "spin–orbit splittings at the band edges", "method": {"name": "r²SCAN with spin–orbit coupling", "program": "dft", "known_error": "In our tests on 11 semiconductors with no atom heavier than tellurium, r²SCAN's split-off energies were typically 5% under the measured ones (in Carrier and Wei, arXiv:cond-mat/0403409), while its gaps are usually too narrow, and its spin splittings have had only one test against measurement (Sakano et al., arXiv:1205.3005)."}, "notes": ["The bands, and so the gap, were made self-consistent with spin–orbit coupling, with no atom moved.", "The crystal has an inversion, which with time reversal keeps every level twofold, so no band's spins are split.", "r²SCAN puts lutetium's filled 4f level too high, so it may form the valence top here or mix into it, where a real crystal's doesn't.", "Coordinates of k are in the reciprocal axes of the conventional cell.", "The remaining notes are on the crystal's structure and ground state.", "r²SCAN puts Cu's and Ag's filled d levels too high, so such a compound's gap is typically 1 to 2 eV too narrow, and can close."], "structure": {"cell": {"a": 6.278, "c": 9.173}, "sites": [["Rb", "4d", 0, 0.5, 0.25], ["Ag", "2a", 0, 0, 0], ["Lu", "2b", 0, 0, 0.5], ["F", "4e", 0, 0, 0.2682], ["F", "8h", 0.2121, 0.3226, 0]], "relaxed_in": "r²SCAN", "starting_structure": "a calculated one, made by putting other elements into a structure from the Materials Project or the Crystallography Open Database and relaxing it with the learned potential PET-OMat"}, "values": {"r²SCAN_gap_without_the_coupling_eV": 3.46, "r²SCAN_gap_with_the_coupling_eV": 3.39, "valence_top_at": "near k = (0.5, 0, 0.33)", "conduction_bottom_at": "Γ", "valence_spin_splitting_meV": 0, "valence_spin_splitting_coefficient_α_eV_Å": 0, "conduction_spin_splitting_meV": 0, "conduction_spin_splitting_coefficient_α_eV_Å": 0}, "ground_state": {"method": "r²SCAN", "program": "dft", "energy_above_hull_meV_per_atom": 24, "magnetic_order": "none"}, "notes_on_the_results": {"notes": ["Without the coupling, neither edge is a threefold level that lies clear of the other bands, so no split-off energy is given."]}, "run_times": {"this_property": ["r²SCAN+SOC single point with band energies (10 atoms, 4×4×4 k-mesh, with a search for the band edges over many further k-points): 5 s on 16 vCPUs (AMD EPYC)."]}}